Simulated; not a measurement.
{"formula": "Ge3Se2S", "space_group": "C2/m", "property": "dielectric response", "method": {"name": "r²SCAN perturbation theory, at 0 K", "program": "dft", "known_error": "In our tests against measurements, in r²SCAN, electronic permittivities were typically 5% off (81 crystals)."}, "notes": ["HSE06, or a U, can also open a gap in a crystal that is really a metal, and an insulator's response then doesn't apply to it."], "caution": "Some of these results are doubtful; see the notes after them.", "structure": {"cell": {"a": 6.788, "b": 11.805, "c": 6.798, "beta": 109.53}, "sites": [["Ge", "4i", 0.2469, 0, 0.7544], ["Ge", "8j", 0.2504, 0.1699, 0.2622], ["Se", "2a", 0, 0, 0], ["Se", "2d", 0, 0.5, 0.5], ["Se", "4g", 0, 0.3372, 0], ["S", "4h", 0, 0.172, 0.5]], "relaxed_in": "r²SCAN", "starting_structure": "a calculated one from the Alexandria database"}, "values": {"static_permittivity": null, "electronic_permittivity": null, "ionic_permittivity": null, "refractive_index": null, "principal_refractive_indices": null, "birefringence": null, "reflectance_below_the_gap": null, "electronic_polarisability_Å3_per_formula_unit": null, "static_permittivity_tensor": null, "electronic_permittivity_tensor": null, "born_charges_e": null, "infrared_active_frequencies_cm-1": null, "permittivity_that_each_adds": null, "other_optical_frequencies_cm-1": null, "highest_polar_longitudinal_frequency_cm-1": null}, "ground_state": {"method": "r²SCAN", "program": "dft", "energy_above_hull_meV_per_atom": 128, "magnetic_order": "none"}, "notes_on_the_results": {"notes": ["No permittivity is given. In r²SCAN the crystal has no gap, so it screens a steady field completely.", "The crystal has no gap in r²SCAN, and a separate run found one of 0.16 eV in HSE06.", "The remaining notes are on the crystal's structure and ground state.", "The ground state's bands, in r²SCAN, touch or overlap only slightly, and that functional can close a real gap."]}}